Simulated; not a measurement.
{"formula": "YNiBi2", "space_group": "P4/nmm", "property": "Bader charges", "method": {"name": "r²SCAN, with Bader's analysis of the density", "program": "our DFT code", "known_error": "In our tests on over 100 crystals, our DFT code's and VASP's mean charges of an element differed by 0.01 e in the median, and by about 0.3 e at most, in perchlorates, where our DFT code's match a calculation with all the electrons."}, "notes": ["A Bader charge is not an oxidation state: in a salt it's usually smaller, and in an alloy it also counts how the atoms share the space.", "Our own script averages the atoms' charges, and gives any maximum of the density on a bond between two like atoms of a non-metal or metalloid to those atoms.", "Electrons between the atoms, as in an electride, count as an atom's unless the density has a maximum there.", "The values leave out spin–orbit coupling."], "structure": {"origin_choice": 2, "cell": {"a": 4.521, "c": 9.416}, "sites": [["Y", "2c", 0.25, 0.25, 0.2278], ["Ni", "2a", 0.75, 0.25, 0], ["Bi", "2b", 0.75, 0.25, 0.5], ["Bi", "2c", 0.25, 0.25, 0.8559]], "relaxed_in": "r²SCAN", "starting_structure": "a calculated one from the Alexandria database"}, "values": {"mean_charges_e": {"Y": 1.65, "Ni": -0.46, "Bi": -0.6}, "mean_basin_volumes_Å3": {"Y": 16.9, "Ni": 15.8, "Bi": 31.8}}, "ground_state": {"method": "r²SCAN", "program": "our DFT code", "energy_above_hull_meV_per_atom": 63, "magnetic_order": "none"}, "run_times": {"this_property": ["Our DFT code, r²SCAN single point with Bader charges (8 atoms, 486 k-points): 23 s on 4 vCPUs (AMD EPYC)."]}}